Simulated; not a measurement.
{"formula": "Al2RhBr8", "space_group": "C2/m", "property": "effective masses", "method": {"name": "r²SCAN+rVV10 without spin–orbit coupling or phonons, as the bare bands' conductivity masses, averaged over each edge's carriers at 300 K", "program": "The DFT code and BoltzTraP2 26.3.1"}, "notes": ["A carrier's mass is the harmonic mean over directions.", "The distance to the next band is the least at one k-point, among the states within 0.1 eV of the edge.", "The moments are held in their order, which a real crystal may have lost at 300 K. Another order, even of nearly the same energy, can halve or double a heavy mass.", "Values are capped at 50 mₑ. A heavier mass is only rough, and the interpolation's noise can make it far too light.", "The remaining notes are on the crystal's structure and ground state.", "Without a U, the gap in r²SCAN+rVV10 of a compound with moments on an open d shell can be several times too narrow.", "r²SCAN+rVV10 can choose the wrong magnetic order, or give one to a crystal that really has none."], "caution": "Some of these results are doubtful; see the notes after them.", "values": {"electron_mass_mₑ": 8.8, "electron_masses_by_direction_mₑ": {"along b": 3.8, "at 4° from the normal to the bc plane": 14, "at 4° from c": "over 50"}, "electron_density_of_states_mass_mₑ": 8.2, "effective_density_of_conduction_states_at_300_K_per_cm3": 5.9e+20, "distance_to_the_next_conduction_band_of_its_spin_eV": 0.35, "hole_mass_mₑ": "over 50", "hole_masses_by_direction_mₑ": {"at 18° from [10−1]": 49, "at 21° from [101]": "over 50", "along b": "over 50"}, "hole_density_of_states_mass_mₑ": 17, "effective_density_of_valence_states_at_300_K_per_cm3": 1.7e+21, "distance_to_the_next_valence_band_of_its_spin_eV": 0.33}, "structure": {"cell": {"a": 13.258, "b": 7.924, "c": 6.256, "beta": 89.26}, "sites": [["Al", "4i", 0.1779, 0, 0.617], ["Rh", "2a", 0, 0, 0], ["Br", "4i", 0.1769, 0, 0.2501], ["Br", "4i", 0.3398, 0, 0.7262], ["Br", "8j", 0.0808, 0.2212, 0.7658]], "relaxed_in": "r²SCAN+rVV10", "starting_structure": "a calculated one from the Alexandria database"}, "ground_state": {"method": "r²SCAN+rVV10", "program": "dft", "energy_above_hull_meV_per_atom": 61, "magnetic_order": "antiferromagnetic", "kind_of_order_is_decided_in_this_method": false}, "notes_on_the_results": {"notes": ["Electrons: 3.80 mₑ along b, 14.2 at 4° from the normal to the bc plane and 180 at 4° from c, with a harmonic mean of 8.84. Their density-of-states mass, with all bands and valleys, is 8.24 mₑ. At the edge's own wavevector, the next band of its spin lies 0.52 eV higher. Among the states within 0.1 eV of the edge, that vertical distance falls to about 0.35 eV.", "Holes: 48.9 mₑ at 18° from [10−1], 77 at 21° from [101] and 81 along b, with a harmonic mean of 66. Their density-of-states mass, with all bands and valleys, is 16.6 mₑ. At the edge's own wavevector, the next band of its spin lies 0.42 eV lower. Among the states within 0.1 eV of the edge, that vertical distance falls to about 0.33 eV.", "The gap of these bands, 1.23 eV, is well under HSE06's, 2.39, so their edges may be other states than the real ones, or have other shapes.", "The magnetic cell is twice as large as the crystal's primitive cell. That folds the bands, so the next band can be the same one, brought from another wavevector.", "The remaining notes are on the crystal's structure and ground state.", "The crystal's relaxation moved far from the starting structure.", "The magnetic order is undecided, since the lowest states are too close to rank with confidence.", "The gap depends on the order: in r²SCAN+rVV10 and on the same k-points, another state, with a net moment of 1.0 μB per formula unit, has a gap that is 0.08 eV narrower.", "The ground state leaves out spin–orbit coupling, which is strong on Rh, and can change or remove the moments, and with them the order and any gap."], "on_the_method": {"known_error": "We have no test on magnets or on bands as narrow as its electrons' and holes', whose masses depend strongly on the functional, and whose real carriers often hop as small polarons."}}, "run_times": {"this_property": ["r²SCAN+rVV10 single point with band energies, 5 runs (22 atoms, 72 k-points, spin-polarised): from 16 s (bands at 1 k-point) to 93 s (bands at 320 k-points) on 16 vCPUs (Intel Xeon), summing to 4.9 min.", "BoltzTraP2, band interpolation and Boltzmann transport (22 atoms, 10 bands, 145 irreducible k-points): 3 s on 4 vCPUs (AMD EPYC).", "Together these used 78 vCPU-minutes."]}}